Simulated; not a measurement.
{"formula": "PbTiO3", "space_group": "P4mm", "property": "a dopant's or impurity's charge states, levels and formation energy", "of": {"defect": "Ag on Pb's site"}, "series": ["Guests on Pb's site in PbTiO3 (P4mm)", "Ag on Pb's site in different crystals"], "results": {"r²SCAN": {"method": {"name": "r²SCAN supercell at one k-point, searched from several starting structures in PBEsol, corrected for its size, and set against HSE06's band edges, with the energies of the states that are stable or nearly so from a larger supercell of 115 atoms", "program": "VASP 6.6.1 for the supercells and the alignment of the band edges, and our DFT code for the host's permittivities, gap in HSE06 and competing phases, with our own scripts for the search, the relaxations and the size correction", "known_error": "As it's run here, against 33 measured levels of 4d and 5d metals on a site (21 in Si or Ge), this method was 0.18 eV off on average, or 14% of the gap (35% at worst), and mostly too high, where guessing mid-gap is 26% off. Any that it didn't find in the gap (5) count as at its edge. That passed our mark. As it's run here, 23 levels of single acceptors were 0.20 eV from measured ones on average, or 48% of their mean depth, and mostly too deep. It gave no value for 1 more, which may be the harder ones. The tests of the method as it's run here weren't blind: the calculation, and our rules for which values count, were refined after results on those cases had been seen, though nothing was fitted to them. With earlier builds and no larger supercell, a blind test missed our pass mark on 15 acceptors, whose depths were 0.20 eV from measured ones on average (75% of the mean depth), and mostly too large. Localised holes have come out as much as 0.8 eV too deep, which for Zn in Ga₂O₃ was 108% of the measured depth. Formation energies were checked only for 8 interstitial 3d metals in Si, and were 0.43 eV (16%) from measured ones on average, and mostly too low.", "formation_energies": "They are VASP's, all lowered by 0.04 eV, which is our DFT code's difference from it on single points at a charge of −1, each with its own elements. That is because VASP's PAW files here are lighter."}, "values": {"host_band_gap_in_HSE06_eV": 3.06, "stable_charges": [1, 0, -1], "transition_levels": [{"charges": "+1/0", "above_valence_band_eV": null, "below_conduction_band_eV": null}, {"charges": "0/-1", "rests_on": "the carrier's orbital in the distorted cell without it, which avoids self-interaction", "above_valence_band_eV": 0.54, "below_conduction_band_eV": 2.52, "kind": "hole localised at the defect"}], "formation_energy_with_fermi_level_at_valence_band_top_eV": {"+1": 1.38, "0": 1.47, "-1": 2.0}, "formation_energy_with_fermi_level_in_mid_gap_eV": 0.48, "growth_for_these_energies": {"favours_the_defect": "most", "chemical_potentials_from_elements_at_0_K_eV": {"Ag": 0.0, "Pb": -1.59}, "in_equilibrium_with": ["elemental Ag", "O₂ gas at 1000 K and 1 bar", "solid PbTi₃O₇ from the Materials Project"]}, "unpaired_electrons": {"+1": 0, "0": 1, "-1": 0}, "capture_of_a_carrier": {"charge_before": 0, "captures": "electron", "zero_phonon_line_eV": 2.52, "relaxation_energy_eV": 1.47, "mean_phonon_energy_meV": 44, "huang_rhys_factor": 33.2, "classical_barrier_to_nonradiative_capture_eV": 0.19, "emission_peak_if_radiative_eV": 1.05, "emission_width_at_300_K_eV": 0.72}}, "bader_charges": {"method": "Bader's partition of r²SCAN's density in our DFT code, on VASP's structures and spins, in units of e. They are usually much smaller than formal charges.", "by_the_cell's_charge": {"+1": {"guest": 1.15, "atom_that_it_replaces": 1.43, "nearest_neighbours": [{"element": "O", "count": 4, "mean_charge": -1.14, "in_the_perfect_crystal": -1.27}]}, "−1": {"guest": 0.7, "atom_that_it_replaces": 1.43, "nearest_neighbours": [{"element": "O", "count": 8, "mean_charge": -1.21, "in_the_perfect_crystal": -1.22}]}}}, "second_code": {"method": "Our DFT code repeated the stable states in r²SCAN as single points on VASP's structures and spins, with its own PAW files and its own energies of the elements. It then searched each for a lower electronic state, with the spin free and the atoms held. The structures, the band edges, any change in a larger supercell and any hydrogen-like estimate are taken from the first calculation, so those aren't checked. For a localised carrier only the closed shell at its structure was repeated, since its energy is taken from that.", "levels_above_valence_band": {"(0/−1)": {"VASP_eV": 0.54, "dft_eV": 0.52, "difference_as_percent_of_the_gap": -0.4}}, "formation_energy_from_the_elements_in_mid_gap": {"VASP_eV": 2.11, "dft_eV": 2.07, "difference_as_percent": -2.1}, "search_by_charge": {"+1": "It found no state more than 0.05 eV lower.", "−1": "It found no state more than 0.05 eV lower."}}}, "HSE06": {"method": {"name": "HSE06 supercell at one k-point, with the atoms relaxed from where r²SCAN left them after a search in PBEsol, and corrected for its size, with r²SCAN's changes of energy in a larger supercell of 115 atoms", "program": "Our DFT code, after the semilocal runs in VASP 6.6.1, with our own scripts for the search, the relaxations and the size correction", "known_error": "As it's run here, against 33 measured levels of 4d and 5d metals on a site (21 in Si or Ge), this method was 0.12 eV off on average, or 10% of the gap (32% at worst), and mostly too high, where guessing mid-gap is 26% off. Any that it didn't find in the gap (6) count as at its edge. That passed our mark. As it's run here, 22 levels of single acceptors were 0.12 eV from measured ones on average, or 29% of their mean depth. It gave no value for 2 more, which may be the harder ones. The tests of the method as it's run here weren't blind: the calculation, and our rules for which values count, were refined after results on those cases had been seen, though nothing was fitted to them. It usually binds a localised hole less deeply than the study in r²SCAN does."}, "values": {"host_band_gap_eV": 3.12, "stable_charges": null, "transition_levels": [{"charges": "+1/-1", "above_valence_band_eV": null, "below_conduction_band_eV": null}]}}, "DD-RSH-CAM": {"method": {"name": "DD-RSH-CAM supercell at one k-point, with the atoms relaxed from where r²SCAN left them after a search in PBEsol, and corrected for its size, with r²SCAN's changes of energy in a larger supercell of 115 atoms", "program": "Our DFT code, after the semilocal runs in VASP 6.6.1, with our own scripts for the search, the relaxations and the size correction", "known_error": "As it's run here, against 31 measured levels of 4d and 5d metals on a site (21 in Si or Ge), this method was 0.17 eV off on average, or 13% of the gap (32% at worst), and mostly too high, where guessing mid-gap is 25% off. Any that it didn't find in the gap (6) count as at its edge. That passed our mark. It gave no value for 2 more. As it's run here, 20 levels of single acceptors were 0.53 eV from measured ones on average, or 122% of their mean depth, and mostly too deep. We count that as a miss. It gave no value for 4 more, which may be the harder ones. The tests of the method as it's run here weren't blind: the calculation, and our rules for which values count, were refined after results on those cases had been seen, though nothing was fitted to them. Localised holes have come out over 1 eV too deep, which for Li in MgO is over 150% of the measured depth."}, "values": {"host_band_gap_eV": 3.86, "stable_charges": null, "transition_levels": [{"charges": "+1/-1", "above_valence_band_eV": null, "below_conduction_band_eV": null}]}}}, "agreement": "This defect has settled charges or levels only in r²SCAN, so no other functional confirms them.", "formation_energy_from_the_elements_in_mid_gap": {"about": "The guest comes from its element at 0 K, and any atom that it replaces returns to its own, so no compound limits their chemical potentials. The Fermi level is in the middle of HSE06's gap, and each method has its own lowest charge there. The elements have r²SCAN's structures and magnetic orders in each method, but for weak moments and moves worth under 0.05 eV, and any change that r²SCAN found in a larger supercell is added in each. Unless it's noted otherwise, the r²SCAN and rev-vdW-DF2 values are VASP's, shifted by our DFT code's difference from it on single points in r²SCAN. The HSE06 value comes from the same code and supercells as its levels, with no dispersion forces. The rev-vdW-DF2 value comes from single points in VASP on r²SCAN's structures and spins, at each charge within 0.5 eV of the lowest in r²SCAN. HSE06's and rev-vdW-DF2's formation energies haven't been checked against measurements.", "r²SCAN": {"program": "VASP, shifted towards our DFT code", "charge": -1, "energy_eV": 2.07}, "HSE06": {"program": "our DFT code", "charge": -1, "energy_eV": 1.82, "by_charge_with_fermi_level_at_valence_band_top_eV": {"−1": 3.38}}, "rev-vdW-DF2": {"program": "VASP, shifted towards our DFT code", "charge": -1, "energy_eV": 2.09}, "agreement": {"on_the_sign": "they agree", "spread_eV": 0.27, "spread_as_percent_of_the_mean_size": 14}}, "explaining_quantities": {"about": "These are for the first supercell, and the charges that came out stable, except those whose energy is only an estimate. Each functional relaxes from the last one's structure, and stops once it's predicted to gain under 8 meV more (16 in r²SCAN, after its first step), so distances may be a few hundredths of an Å off its own minimum, or still the last one's. One k-point can split bonds that should be equal, by as much as 6% for a soft centre in a narrow gap, and so a splitting of that size doesn't show a real distortion. A guest's move off its site may be false too. Orbitals are Kohn–Sham ones at the supercell's one k-point, which misses the band edges, and count from that functional's own valence-band top with no correction for the cell's charge, so they aren't transition levels. The nearest atoms needn't all be bonded.", "host_band_edges_on_r²SCAN's_structure_with_the_mean_potentials_aligned": {"r²SCAN": {"valence_band_top_eV": 0.0, "conduction_band_bottom_eV": 2.14}, "HSE06": {"valence_band_top_eV": -0.37, "conduction_band_bottom_eV": 2.69}}, "host_static_permittivity_in_r²SCAN_principal_values": [16.8, 52.2, 52.2], "r²SCAN": {"moments_and_shares": "within VASP's atomic spheres", "nearest_atoms_of_the_replaced_atom_Å": {"O": [2.48, 2.49, 2.49, 2.49, 2.8, 2.8, 2.81, 2.81]}, "by_charge": {"+1": {"nearest_atoms_Å": {"O": [1.98, 1.98, 1.98, 1.99], "Ti": [2.94, 2.95, 2.95, 2.96]}, "guest_off_its_site_Å": 1.26, "largest_move_of_a_host_atom_Å": 0.15, "the_cell's_moment_μB": 0, "highest_filled_orbital": {"eV": -0.56, "percent_on_the_guest": 0}, "lowest_empty_orbital": {"eV": 0.84, "percent_on_the_guest": 42}}, "0": {"nearest_atoms_Å": {"O": [2.19, 2.19, 2.19, 2.2, 3.02, 3.02, 3.02, 3.03]}, "guest_off_its_site_Å": 0.62, "largest_move_of_a_host_atom_Å": 0.07, "percent_of_the_trapped_carrier_on_the_guest": 60}, "-1": {"no_atom_moved_in_this_functional": true, "nearest_atoms_Å": {"O": [2.59, 2.6, 2.6, 2.6, 2.74, 2.76, 2.77, 2.78]}, "guest_off_its_site_Å": 0.02, "largest_move_of_a_host_atom_Å": 0.12, "the_cell's_moment_μB": 0, "highest_filled_orbital": {"eV": -0.48, "percent_on_the_guest": 10}, "lowest_empty_orbital": {"eV": 2.14, "percent_on_the_guest": 0}}}}, "HSE06": {"moments_and_shares": "Hirshfeld's and Voronoi's, in our DFT code", "nearest_atoms_of_the_replaced_atom_Å": {"O": [2.46, 2.46, 2.46, 2.46, 2.82, 2.82, 2.82, 2.82]}, "by_charge": {"+1": {"is_settled": false, "nearest_atoms_Å": {"O": [1.96, 1.96, 1.96, 1.96], "Ti": [2.94, 2.94, 2.95, 2.95]}, "guest_off_its_site_Å": 1.28, "largest_move_of_a_host_atom_Å": 0.16, "the_cell's_moment_μB": 0, "highest_filled_orbital": {"eV": -0.61, "percent_on_the_guest": 0}, "lowest_empty_orbital": {"eV": 1.82, "percent_on_the_guest": 38}}, "-1": {"is_settled": false, "nearest_atoms_Å": {"O": [2.58, 2.59, 2.59, 2.59, 2.75, 2.77, 2.78, 2.78]}, "guest_off_its_site_Å": 0.04, "largest_move_of_a_host_atom_Å": 0.12, "the_cell's_moment_μB": 0, "highest_filled_orbital": {"eV": -0.54, "percent_on_the_guest": 0}, "lowest_empty_orbital": {"eV": 3.16, "percent_on_the_guest": 0}}}}, "DD-RSH-CAM": {"moments_and_shares": "Hirshfeld's and Voronoi's, in our DFT code", "nearest_atoms_of_the_replaced_atom_Å": {"O": [2.45, 2.45, 2.45, 2.45, 2.83, 2.83, 2.83, 2.83]}, "by_charge": {"+1": {"is_settled": false, "nearest_atoms_Å": {"O": [1.94, 1.94, 1.95, 1.95], "Ti": [2.94, 2.93, 2.94, 2.94]}, "guest_off_its_site_Å": 1.29, "largest_move_of_a_host_atom_Å": 0.16, "the_cell's_moment_μB": 0, "highest_filled_orbital": {"eV": -0.61, "percent_on_the_guest": 0}, "lowest_empty_orbital": {"eV": 2.42, "percent_on_the_guest": 38}}, "-1": {"is_settled": false, "nearest_atoms_Å": {"O": [2.57, 2.58, 2.58, 2.58, 2.77, 2.78, 2.79, 2.79]}, "guest_off_its_site_Å": 0.04, "largest_move_of_a_host_atom_Å": 0.12, "the_cell's_moment_μB": 0, "highest_filled_orbital": {"eV": -0.54, "percent_on_the_guest": 0}, "lowest_empty_orbital": {"eV": 3.9, "percent_on_the_guest": 0}}}}}, "structure": {"host": {"relaxed_in": "r²SCAN", "relaxed_by": "our DFT code", "cell": {"a": 3.842, "c": 4.483}, "sites": [["Pb", "1a", 0, 0, 0], ["Ti", "1b", 0.5, 0.5, 0.4515], ["O", "1b", 0.5, 0.5, 0.8398], ["O", "2c", 0.5, 0, 0.3487]], "starting_structure": "a measured one from the Crystallography Open Database"}, "defect_in_r²SCAN": {"supercell_vectors_Å": [[7.685, -3.842, 4.483], [3.842, 7.685, -4.483], [-3.842, 7.685, 4.483]], "the_16_nearest_atoms_from_the_guest_by_charge_Å": {"+1": [["O", -1.96, 0.01, 0.3], ["O", 0.01, -1.96, 0.3], ["O", 0.0, 1.96, 0.3], ["O", 1.96, 0.0, 0.29], ["Ti", -2.01, -2.02, 0.75], ["Ti", 2.02, 2.02, 0.72], ["Ti", 2.04, -2.01, 0.74], ["Ti", -2.02, 2.03, 0.75], ["Pb", 0.02, 0.03, 3.31], ["O", -1.97, -1.98, -1.88], ["O", -1.98, 1.99, -1.88], ["O", 2.0, -1.98, -1.87], ["O", 2.0, 1.98, -1.87], ["O", 1.98, 1.97, 2.47], ["O", 1.98, -1.94, 2.49], ["O", -1.96, -1.96, 2.5]], "0": [["O", -1.97, 0.01, 0.96], ["O", 0.0, -1.97, 0.96], ["O", 0.0, 1.97, 0.95], ["O", 1.97, 0.01, 0.96], ["O", 1.94, -1.93, -1.27], ["O", -1.93, 1.94, -1.27], ["O", -1.93, -1.94, -1.28], ["O", 1.95, 1.94, -1.27], ["Ti", 1.96, 1.97, 1.38], ["Ti", -1.95, -1.95, 1.41], ["Ti", 1.97, -1.95, 1.4], ["Ti", -1.95, 1.97, 1.4], ["Pb", -3.8, 0.0, -0.65], ["Pb", -0.01, -3.82, -0.63], ["Pb", 0.02, 0.03, 3.88], ["Pb", 3.83, -0.01, -0.64]], "-1": [["O", 0.01, 1.97, 1.67], ["O", 0.01, -1.97, 1.69], ["O", 1.99, 0.0, 1.68], ["O", -1.98, 0.01, 1.69], ["O", -1.87, -1.89, -0.68], ["O", -1.88, 1.9, -0.67], ["O", 1.91, -1.89, -0.67], ["O", 1.91, 1.9, -0.67], ["Ti", -1.89, 1.91, 2.05], ["Ti", -1.89, -1.9, 2.06], ["Ti", 1.91, 1.9, 2.03], ["Ti", 1.91, -1.89, 2.06], ["O", 0.01, -1.91, -2.92], ["O", -1.91, 0.0, -2.92], ["O", 0.0, 1.92, -2.92], ["O", 1.93, 0.0, -2.92]]}}}, "notes": {"on all the methods": ["Charges from +1 to −3 were calculated, in a supercell of 60 atoms whose images lie 9.7 Å apart. There, at one mean-value k-point, away from Γ, VASP relaxed 42 defect structures with PBEsol, and then, with r²SCAN, the best at each charge that the defect held. A relaxation stops, often at its first step in the second functional, once it is predicted to gain under 4 meV more in the first or 8 meV in the second (16 after its first step), and that gain is counted. One that runs out of steps may have up to 50 meV left. The size correction (after Kumagai and Oba) uses a static permittivity of 17 to 52 by axis. Of the structures in PBEsol, 20 began from random distortions, at charges of +1, 0 and −1, and six of these came to no usable end. Where PBEsol left other forms near the best there, the lowest few were relaxed in r²SCAN too. Last, four in PBEsol began from the best structure of a nearby charge. That stage found no clearly lower state that is counted.", "Only the nearest neighbours are listed, so longer bonds may be left out.", "Every value leaves out spin–orbit coupling, which in r²SCAN narrows the host's gap by 0.02 eV (1%).", "The host was relaxed with its symmetry kept. On a coarser k-mesh that both codes took, VASP's gap with the supercell's PAW files differs from our DFT code's in HSE06 by −0.065 eV (−2.1%), and in DD-RSH-CAM by −0.062 eV (−1.7%). The conduction-band bottom is set by our DFT code's gap, so depths below it from VASP's cells would change by as much against VASP's own.", "DD-RSH-CAM's share of exact exchange comes from the electronic permittivity in r²SCAN, and wasn't made self-consistent. Fitted to the screening in the random-phase approximation on r²SCAN's bands, its inverse range is 1.40 Å⁻¹.", "The search can still miss a lower structure. In 91 settled defects of a random sample, twelve further random starting structures at each charge that they held lowered the least energy at some Fermi level by over 0.1 eV in 11, in r²SCAN's first supercell. The median of those falls was 0.4 eV (17% of the gap), and the largest 1.9 eV. Counting unstable charges too, 27 of 424 states fell by over 0.1 eV. This record's values include no such further random structures.", "To scale any error here, 0.1 eV is 3.3% of this crystal's gap in HSE06. The tests and other runs of ours that the methods' notes cite mostly used earlier builds of the programs."], "on r²SCAN": ["Aligned by the mean electrostatic potential, HSE06's valence-band top lies 0.37 eV below r²SCAN's, and its conduction-band bottom 0.55 eV above r²SCAN's, whose gap is 2.14 eV with the supercell's settings. Unless it is said below, a deep level stays put while those edges move, so its depth changes by that edge's shift.", "With r²SCAN, VASP also relaxed the states that are stable or nearly so in a larger supercell, of 115 atoms whose images lie 12.2 Å apart, and corrected them likewise. That changed their energies by −0.05 eV at +1, −0.03 eV at 0 with the hole trapped and −0.04 eV at −1. The results include those changes, while the structures and the relaxation that follows a capture are the first cell's. Any other charge takes the change of the nearest one that was repeated without a trapped carrier. Counting from the valence-band top, the first cell alone gave (+1/0) unsettled at 0.06 eV; (0/−1) at 0.55 eV.", "The level (+1/0) isn't settled, since if the localised hole comes out too deep, it comes out too near the valence band. The crossing (+1/−1) doesn't depend on that, and lies 0.31 eV above the valence-band top. At the level (0/−1) the hole is localised on a single Ag (one with 8 O neighbours). Its energy is taken from the orbital that it empties, in the distorted cell with that orbital filled, since r²SCAN would spread it out, and moves with the valence-band top from r²SCAN to HSE06.", "At a charge of −1, it has 8 O at 2.59 to 2.78 Å, where Pb had 8 O at 2.48 to 2.81 Å. At a charge of +1, it has 4 O at 1.98 Å, where Pb had 8 O at 2.48 to 2.81 Å (of which 4 O are now 3.38 Å away), and lies 1.3 Å off the site. At a charge of 0 the defect has the localised hole. 60% of its orbital is on one Ag, with 34% in all on four O nearby. The Ag's 8 bonds to O, of 2.59 to 2.78 Å, change by between −0.41 and +0.28 Å. The Ag moves 0.66 Å relative to those neighbours.", "At a charge of 0 the defect can capture an electron from the conduction-band bottom, which frees 2.52 eV. The atoms then move, by 7.0 amu^½ Å in mass-weighted distance, and give 1.47 eV to phonons, so the emission peaks at 1.05 eV. Of that relaxation, 0.28 eV is the correction for the cell's size, mostly for the ions' polarisation beyond it. The motion and its forces are only those within the cell. By the forces that set off that motion, the phonons' mean energy is 44 meV, and so the Huang–Rhys factor is 33. That makes the band 0.60 eV wide at half its height in the cold, and 0.72 eV at 300 K. The two states' parabolas cross 0.19 eV up, which is the classical barrier to capture without light. Any error in HSE06's gap passes into these energies. Stiff modes rule the phonons' mean energy, so the Huang–Rhys factor is a lower bound. This isn't the light of a transition within Ag's own d or f shells, which wasn't calculated. In our tests of an earlier version of this method in GaN, emission peaks were 0.15 to 0.9 eV too low, or 4 to 26% of its gap.", "Where Ag has a partly filled d or f shell, its levels are less sure, since r²SCAN misplaces such a shell.", "These numbers aren't settled, and are only for information. Counted from the valence-band top, the runs put the level (+1/0) at 0.08 eV.", "O₂ is taken as no richer than at 1000 K and 1 bar, and all else is at 0 K. With the Fermi level less than 1.05 eV below the conduction-band bottom its energy is below zero, so it would form until it had pushed the Fermi level back.", "The charge 0 is stable by only 0.23 eV, which is within this method's error, so it may not be stable at all. In such a compound of Pb and Ti, HSE06's gap may be too wide as well as too narrow, and the levels' depths err with it. The edges' error also passes into the formation energies of charged states, and of those with a shallow or localised carrier.", "The chemical potentials rest on energies at 0 K in r²SCAN, by our DFT code, of the elements, the host and any competing phases, each relaxed within its symmetry and searched for lower magnetic states in small cells. Those phases were picked from lists of known and predicted crystals by earlier calculations and learned potentials' estimates, so one may have been missed. Unmeasured cells that seem to be only the host with a little of the guest weren't counted."], "on HSE06": ["Our DFT code then relaxed the perfect cell and four of the defect's structures in HSE06, on the same lattice. The perfect cell's atoms moved by up to 0.04 Å, which gained 0.22 eV, and the defect's structures were given the same moves beforehand. The valence-band top and the gap of 3.12 eV are HSE06's by our DFT code for the crystal's own cell, whose atoms were relaxed likewise, but on a k-mesh and with its symmetry kept. That widened the gap by 0.06 eV.", "At each structure's end our DFT code searched for a lower electronic state, with the net spin free. The atoms were held in that search, so it can miss a state that is lower only once they have moved. For the states that count it found none more than 0.03 eV lower.", "With r²SCAN, VASP also relaxed the states that are stable or nearly so in a larger supercell, of 115 atoms whose images lie 12.2 Å apart, and corrected them likewise. That changed their energies by −0.05 eV at +1, −0.03 eV at 0 and −0.04 eV at −1. HSE06 wasn't run in that cell, and its energies at those charges are given the same changes. Any other charge takes the change of the nearest one that was repeated without a trapped carrier. Where its own hole is spread and not trapped, that state takes the change of the one without it.", "As the Fermi level rises through the gap, the defect's charge seems to go from +1 to −1. (+1/−1) isn't settled: at a charge of 0, the study in r²SCAN, with self-interaction taken out, traps its hole, and the hybrid binds it less than that study does, and by under 0.6 eV if at all, starting from a structure from that study. Whatever that state's energy, the charges +1 and −1 cross 0.25 eV above the valence-band top and 2.87 eV below the conduction-band bottom, so the acceptor level is at least that deep. The charge of +1 may not be stable at all, since the state at a charge of 0 may lie lower.", "Counting from the valence-band top, the study from r²SCAN's energies, in HSE06's gap of 3.06 eV on r²SCAN's structure, has (+1/0) unsettled at 0.08 eV; (0/−1) at 0.54 eV. That study's energy at a charge of 0 isn't plain r²SCAN's, whose self-interaction tends to spread a carrier. The trapped hole's energy is taken from its orbital, as calculated in the same structure without that carrier.", "At a charge of −1, it has 8 O at 2.58 to 2.78 Å, where Pb had 8 O at 2.45 to 2.83 Å. At a charge of +1, it has 4 O at 1.96 Å, where Pb had 8 O at 2.45 to 2.83 Å (of which 4 O are now 3.42 Å away), and lies 1.3 Å off the site.", "The defect's own relaxation in HSE06 gained 0.03 eV at +1 and 0.01 eV at −1. With self-interaction taken out, the study in r²SCAN traps a hole 0.54 eV from the valence-band top, at a charge of 0. Methods can differ by half an eV or more on such a carrier, even on one structure.", "Where Ag has a partly filled d or f shell, its levels are less sure, since its starting structures and spins come from semilocal functionals, and a hybrid too can misplace such a shell.", "These further numbers aren't settled. A state at a charge of 0 isn't counted, since a carrier is bound less than in r²SCAN with its self-interaction taken out. If it is counted, then by HSE06's own states, at +1, 0 and −1, (0/−1) lies 0.05 eV inside the valence band.", "In such a compound of Pb and Ti, HSE06's gap may be too wide as well as too narrow, and the levels' depths err with it."], "on DD-RSH-CAM": ["Our DFT code then relaxed the perfect cell and four of the defect's structures in DD-RSH-CAM, on the same lattice. The perfect cell's atoms moved by up to 0.05 Å, which gained 0.43 eV, and the defect's structures were given the same moves beforehand. The valence-band top and the gap of 3.86 eV are DD-RSH-CAM's by our DFT code for the crystal's own cell, whose atoms were relaxed likewise, but on a k-mesh and with its symmetry kept. That widened the gap by 0.10 eV. DD-RSH-CAM's share of exact exchange falls from 100% at short range to 17% at long range, which is the inverse of the crystal's electronic permittivity, and is half way between at 0.3 Å. Where a band edge is made of d levels whose shell isn't full, DD-RSH-CAM's gap can be far too wide: by 1 to 3 eV in the monoxides from MnO to NiO (Liu et al., 2020, J. Phys.: Condens. Matter 32, 015502). In our tests it is 0.7 eV too wide in TiO₂, whose shell is empty, and in LiCoO₂, whose cobalt has no moment, it is 6.5 eV where HSE06 gives 4.2.", "At each structure's end our DFT code searched for a lower electronic state, with the net spin free. The atoms were held in that search, so it can miss a state that is lower only once they have moved. For the states that count it found none more than 0.03 eV lower.", "With r²SCAN, VASP also relaxed the states that are stable or nearly so in a larger supercell, of 115 atoms whose images lie 12.2 Å apart, and corrected them likewise. That changed their energies by −0.05 eV at +1, −0.03 eV at 0 and −0.04 eV at −1. DD-RSH-CAM wasn't run in that cell, and its energies at those charges are given the same changes. Any other charge takes the change of the nearest one that was repeated without a trapped carrier. Where its own hole is spread and not trapped, that state takes the change of the one without it.", "As the Fermi level rises through the gap, the defect's charge seems to go from +1 to −1. (+1/−1) isn't settled: at a charge of 0, the study in r²SCAN, with self-interaction taken out, traps its hole, and the hybrid binds it less than that study does, and by under 0.6 eV if at all, starting from a structure from that study. Whatever that state's energy, the charges +1 and −1 cross 0.32 eV above the valence-band top and 3.54 eV below the conduction-band bottom, so the acceptor level is at least that deep. The charge of +1 may not be stable at all, since the state at a charge of 0 may lie lower.", "Counting from the valence-band top, the study from r²SCAN's energies, in HSE06's gap of 3.1 eV, has (+1/0) unsettled at 0.08 eV; (0/−1) at 0.54 eV. That puts (0/−1) 2.52 eV below HSE06's conduction-band bottom. That study's energy at a charge of 0 isn't plain r²SCAN's, whose self-interaction tends to spread a carrier. The trapped hole's energy is taken from its orbital, as calculated in the same structure without that carrier.", "At a charge of −1, it has 8 O at 2.57 to 2.79 Å, where Pb had 8 O at 2.44 to 2.84 Å. At a charge of +1, it has 4 O at 1.95 Å, where Pb had 8 O at 2.44 to 2.84 Å (of which 4 O are now 3.45 Å away), and lies 1.3 Å off the site.", "The defect's own relaxation in DD-RSH-CAM gained 0.05 eV at +1 and 0.01 eV at −1. With self-interaction taken out, the study in r²SCAN traps a hole 0.54 eV from the valence-band top, at a charge of 0. Methods can differ by half an eV or more on such a carrier, even on one structure.", "Where Ag has a partly filled d or f shell, its levels are less sure, since its starting structures and spins come from semilocal functionals, and a hybrid too can misplace such a shell.", "These further numbers aren't settled. A state at a charge of 0 isn't counted, since a carrier is bound less than in r²SCAN with its self-interaction taken out. If it is counted, then by DD-RSH-CAM's own states, at +1, 0 and −1, the metastable (0/−1) lies 0.06 eV above the valence-band top."]}, "run_times": ["HSE06 single point, with a search for lower states, in our DFT code (60 atoms): 396 s on 8 vCPUs (AMD EPYC).", "HSE06 relaxation, with a search for lower states, in our DFT code, 5 runs (60 atoms): 192 to 1,650 s each on 8 vCPUs (AMD EPYC, Intel Xeon).", "HSE06 band edges of the host in our DFT code (5 atoms): 8 s on 16 vCPUs (AMD EPYC).", "HSE06 relaxation of the host's own cell in our DFT code (5 atoms): 46 s on 8 vCPUs (Intel Xeon).", "HSE06 band edges of the host in our DFT code (5 atoms): 23 s on 8 vCPUs (Intel Xeon).", "DD-RSH-CAM single point, with a search for lower states, in our DFT code (60 atoms): 433 s on 8 vCPUs (AMD EPYC).", "DD-RSH-CAM relaxation, with a search for lower states, in our DFT code, 5 runs (60 atoms): 430 to 1,936 s each on 8 vCPUs (AMD EPYC, Intel Xeon).", "DD-RSH-CAM band edges of the host in our DFT code (5 atoms): 13 s on 16 vCPUs (AMD EPYC).", "DD-RSH-CAM relaxation of the host's own cell in our DFT code (5 atoms): 74 s on 8 vCPUs (Intel Xeon).", "DD-RSH-CAM band edges of the host in our DFT code (5 atoms): 29 s on 8 vCPUs (AMD EPYC).", "HSE06 single point of a reference in our DFT code, 2 runs (1 atoms): 16 to 18 s each on 8 vCPUs (AMD EPYC).", "r²SCAN single point, with a search for lower states, in our DFT code, 4 runs (60 atoms): 57 to 138 s each on 8 vCPUs (AMD EPYC, Intel Xeon).", "r²SCAN single point of a reference in our DFT code, 2 runs (1 atoms): 4 s each on 8 vCPUs (AMD EPYC)."]}